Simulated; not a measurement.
{"formula": "RbCu4Cl7", "space_group": "Pmn2_1", "property": "magnetic ground state among collinear orders", "method": {"name": "r²SCAN+U+rVV10 (U = 3 eV on Cu)", "program": "dft", "known_error": "It can choose the wrong order, or give one to a crystal that really has none, and on three antiferromagnets of divalent Cu in our tests, r²SCAN with a U made the strongest coupling 1.3 to 1.9 times the measured one. Its competing phases and elements may have used any of our builds. Put on one zero, their energies agreed within 0.13 meV per atom in nine of ten, but about one magnetic run in fifty ended in another state."}, "notes": ["The moments are spins alone, and a site's is that within a sphere whose radius is about 0.4 of its atom's shortest bond.", "A label such as Cu1 counts that element's sites, in the structure's order."], "caution": "Some of these results are doubtful; see the notes after them.", "structure": {"cell": {"a": 15.489, "b": 5.977, "c": 5.936}, "sites": [["Rb", "2a", 0, 0.195, 0], ["Cu", "4b", 0.1222, 0.6504, 0.39], ["Cu", "4b", 0.2519, 0.8195, 0.9263], ["Cl", "2a", 0, 0.8124, 0.5097], ["Cl", "4b", 0.116, 0.2957, 0.5082], ["Cl", "4b", 0.1175, 0.7147, 0.0092], ["Cl", "4b", 0.252, 0.8049, 0.5215]], "relaxed_in": "r²SCAN+U+rVV10 (U = 3 eV on Cu)", "starting_structure": "a calculated one from the Alexandria database"}, "values": {"magnetic_order": "ferromagnetic", "kind_of_order_is_decided_in_this_method": false, "net_moment_μB_per_formula_unit": 2.0, "magnetisation_T": 0.085, "site_moments_μB": {"Cu1": 0.32, "Cu2": 0.34, "Cl1": 0.12, "Cl2": 0.08, "Cl3": 0.06, "Cl4": 0.07}, "spin_polarisation_at_fermi_level_percent": -100, "whole_band_gap_of_the_insulating_spin_eV": 4.27, "list_of_orders": [{"order": "parallel spins", "energy_meV_per_magnetic_atom": 0}, {"order": "spins opposed in none of the Cu1–Cu2 pairs at 3.43 Å, none at 3.55 Å, none of the Cu2–Cu2 pairs at 3.67 Å, all of the Cu1–Cu1 pairs at 3.79 Å and none at 5.94 Å", "energy_meV_per_magnetic_atom": 2.1}, {"order": "spins opposed in none of the Cu1–Cu2 pairs at 3.43 Å, half at 3.55 Å, half of the Cu2–Cu2 pairs at 3.67 Å, half of the Cu1–Cu1 pairs at 3.79 Å and none at 5.94 Å", "energy_meV_per_magnetic_atom": 3.7}, {"order": "spins opposed in all of the Cu1–Cu2 pairs at 3.43 Å, none at 3.55 Å, none of the Cu2–Cu2 pairs at 3.67 Å, none of the Cu1–Cu1 pairs at 3.79 Å and none at 5.94 Å", "energy_meV_per_magnetic_atom": 35}]}, "ground_state": {"method": "r²SCAN+U+rVV10", "program": "dft", "energy_above_hull_meV_per_atom": 19}, "notes_on_the_results": {"notes": ["By their coarse meshes of k-points, the list's energies can be several meV off.", "The polarisation is averaged over about 0.1 eV, and is negative since it favours the minority spin.", "The crystal's relaxation moved far from the starting structure.", "The magnetic order is undecided, since the lowest states are too close to rank with confidence. One of them has opposed spins and no net moment, and the values are for another.", "This is the lowest state found from 53 collinear starts. The list's distances and energies, per Cu, are from rougher runs with fewer k-points, on the structure relaxed from parallel spins. With the full k-points, and relaxed only where that promised a gain, the best other state lies 2.1 meV per Cu higher. The list leaves out further states, from +4.2 up.", "The electrons with a U may settle in several states, and this is the lowest that a search found in this cell.", "It is a half-metal, with its gap in the majority spin.", "The crystal comes out as a metal with its U, which suits insulators: a U favours moments, and an order of charges or orbitals that would open a gap can be missed."]}}